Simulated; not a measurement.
{"material": "ZnS with Mg on 33.3% of the cation sites, stress-free", "wanted": "its permittivity, stiffness and piezoelectric constants", "series": ["Wurtzites with 16 Mg on cation sites, in a cell of 48 formula units, stress-free: the host changes", "ZnS with n Mg on cation sites, in a cell of 48 formula units, stress-free: the number n changes", "ZnS with 16 X on cation sites, in a cell of 48 formula units, stress-free: the element X changes"], "method": "Plane-wave PAW DFT in our DFT code, at 0 K, in a neutral periodic cell of 48 formula units, Zn32Mg16S48, with a smooth cutoff centred at 570 eV (510 in HSE06). Structures were searched with the learned potential PET-MAD, and relaxed on the forces of r²SCAN+rVV10. The cations are in one fixed quasi-random arrangement. The cell's a and c are relaxed, and it keeps its hexagonal shape. Values in r²SCAN, PBEsol, LDA and HSE06 are each relaxed again in that functional, on its own lattice. Gaps are between the last filled and the first empty level on four k-points that include Γ, after a search for lower electronic states. Optical permittivities and Born charges are by perturbation theory, on k-points that our DFT code refines. The ions' harmonic response, the stiffness and the Berry phases are by finite differences on a shifted 2×2×2 k-mesh, and in HSE06 on those four points.", "definitions": "Permittivities are relative and at fixed strain, stiffnesses are at fixed field, and piezoelectric constants are the proper ones. All are those of one domain, with no part from moving walls, hopping defects or a change of phase. Axis 3 is c, from a cation to the anion that it bonds along c, and the tensors are averaged about it. d33f = e33/C33 and e31f = e31 − e33·C13/C33 are a clamped film's, kt² = e33²/(e33² + ε₀·ε33·C33), and the sound speed is the longitudinal one at open circuit. The effective polar frequency is that at which one vibration with all the Born charges' strength would give the ions' part of the permittivity. The shifts are means along axis 3, for a field or a strain along it, and linearity is tested only there. Coordinations are Hoppe's effective ones.", "known_errors": ["Mean errors of r²SCAN+rVV10 against measurements at room temperature, with marks that were set beforehand: undoped wurtzites' stiffness, 5% on 15 values (mark 10%); undoped wurtzites' piezoelectric constants, 17% on 6 values (mark 20%); undoped wurtzites' static permittivity, 8% on 5 values (mark 15%); d33 in wurtzite alloys other than AlScN, 57% on 4 values (mark 30%), which misses; their gain in d33, 37% on 6 changes with doping (mark 50%); wurtzites' optical permittivity, 12% on 11 values (mark 10%) and 37% on 5 changes with doping (mark 50%), which misses.", "Most alloys' measured values are films' or resonators', and laboratories differ by up to about half, so that error may not all be the method's. Strained films, GaN's piezoelectric constants and hosts other than AlN, GaN and ZnO weren't checked against measurements.", "Against denser k-meshes, in three alloys, the semilocal permittivities, stiffnesses and e33 moved by 0.2% at most, and the shears' e by under 2%.", "In 8 polar cells VASP, along our DFT code's patterns of shifts, differed on average by 12.6% in the ions' part of ε33, 1.2% in e33 and 0.3% in C33.", "In 12 nitride alloys, the standard deviation between two or three quasi-random arrangements was 0 to 8% in e33, 1 to 12% in d33f and 0 to 5% in ε33."], "phases": {"wurtzite": {"static_permittivity_33": {"r²SCAN+rVV10": 7.99, "r²SCAN": 8.08, "PBEsol": 8.55, "LDA": 8.37, "HSE06": 8.01}, "static_permittivity_11": {"r²SCAN+rVV10": 7.53, "r²SCAN": 7.6, "PBEsol": 8.02, "LDA": 7.88, "HSE06": 7.51}, "optical_permittivity_33": {"r²SCAN+rVV10": 4.89, "r²SCAN": 4.85, "PBEsol": 5.41, "LDA": 5.5, "HSE06": 4.67}, "optical_permittivity_11": {"r²SCAN+rVV10": 4.8, "r²SCAN": 4.76, "PBEsol": 5.3, "LDA": 5.39, "HSE06": 4.59}, "e33_C_per_m2": {"r²SCAN+rVV10": 0.37, "r²SCAN": 0.33, "PBEsol": 0.36, "LDA": 0.38, "HSE06": 0.32}, "e31_C_per_m2": {"r²SCAN+rVV10": -0.21, "r²SCAN": -0.19, "PBEsol": -0.2, "LDA": -0.22, "HSE06": -0.18}, "e15_C_per_m2": {"r²SCAN+rVV10": -0.17, "r²SCAN": -0.15, "PBEsol": -0.15, "LDA": -0.16, "HSE06": -0.14}, "d33_pm_per_V": {"r²SCAN+rVV10": 4.8, "r²SCAN": 4.3, "PBEsol": 5.0, "LDA": 5.0, "HSE06": 4.3}, "d31_pm_per_V": {"r²SCAN+rVV10": -2.6, "r²SCAN": -2.3, "PBEsol": -2.7, "LDA": -2.7, "HSE06": -2.2}, "d15_pm_per_V": {"r²SCAN+rVV10": -6.9, "r²SCAN": -5.9, "PBEsol": -6.5, "LDA": -6.7, "HSE06": -5.6}, "d33f_pm_per_V": {"r²SCAN+rVV10": 2.91, "r²SCAN": 2.63, "PBEsol": 2.97, "LDA": 2.93, "HSE06": 2.67}, "e31f_C_per_m2": {"r²SCAN+rVV10": -0.35, "r²SCAN": -0.31, "PBEsol": -0.34, "LDA": -0.37, "HSE06": -0.29}, "thickness_coupling_kt2_percent": {"r²SCAN+rVV10": 1.5, "r²SCAN": 1.2, "PBEsol": 1.4, "LDA": 1.5, "HSE06": 1.2}, "C33_GPa": {"r²SCAN+rVV10": 128, "r²SCAN": 126, "PBEsol": 121, "LDA": 131, "HSE06": 121}, "C11_GPa": {"r²SCAN+rVV10": 113, "r²SCAN": 112, "PBEsol": 108, "LDA": 116, "HSE06": 109}, "C12_GPa": {"r²SCAN+rVV10": 58, "r²SCAN": 56, "PBEsol": 56, "LDA": 61, "HSE06": 54}, "C13_GPa": {"r²SCAN+rVV10": 48, "r²SCAN": 45, "PBEsol": 46, "LDA": 51, "HSE06": 44}, "C44_GPa": {"r²SCAN+rVV10": 24, "r²SCAN": 25, "PBEsol": 23, "LDA": 24, "HSE06": 25}, "sound_speed_along_c_km_per_s": {"r²SCAN+rVV10": 6.17, "r²SCAN": 6.14, "PBEsol": 5.97, "LDA": 6.12, "HSE06": 6.05}, "gap_eV": {"r²SCAN+rVV10": 3.14, "r²SCAN": 3.15, "PBEsol": 2.48, "LDA": 2.51, "HSE06": 3.69}, "lattice_constants_A": {"r²SCAN+rVV10": [3.864, 6.305], "r²SCAN": [3.879, 6.326], "PBEsol": [3.859, 6.293], "LDA": [3.816, 6.229], "HSE06": [3.898, 6.344]}, "what_explains_them_in_r²SCAN+rVV10": {"c_over_a": 1.631, "mean_u": 0.3758, "least_and_most_buckling_of_a_column_A": [0.71, 0.83], "volume_per_cation_site_A3": 40.77, "density_g_per_cm3": 3.411, "by_element": {"Zn": {"coordination": 4.0, "bond_A": 2.337, "bader_charge_e": 0.97, "born_charge_11_33_e": [1.92, 2.0], "shift_against_S_pm_per_MV_per_cm": 0.35, "shift_against_S_pm_per_percent_of_strain": 0.98}, "Mg": {"coordination": 4.0, "bond_A": 2.425, "bader_charge_e": 1.67, "born_charge_11_33_e": [1.92, 2.02], "shift_against_S_pm_per_MV_per_cm": 0.34, "shift_against_S_pm_per_percent_of_strain": 1.72}, "S": {"coordination": 4.0, "bond_A": 2.363, "bader_charge_e": -1.21, "born_charge_11_33_e": [-1.92, -2.0]}}, "effective_polar_frequency_11_33_per_cm": [301, 295], "ions'_part_of_the_permittivity_33": {"linear": 3.1, "between fields of ±1 MV/cm": 3.09}, "with_the_ions_clamped": {"e33_C_per_m2": -0.6, "C33_GPa": 165}, "ions'_part_of_e33_C_per_m2": {"linear": 0.97, "between strains of ±0.5%": 0.97}}}}, "changes": {"from": "ZnS, stress-free", "the wurtzite phase's static permittivity along c": {"r²SCAN+rVV10": -0.64, "r²SCAN": -0.68, "PBEsol": -0.65, "LDA": -0.62, "HSE06": -0.6, "methods_agree_on_the_sign": "yes"}, "the wurtzite phase's e33, in C/m²": {"r²SCAN+rVV10": 0.16, "r²SCAN": 0.17, "PBEsol": 0.19, "LDA": 0.19, "HSE06": 0.16, "methods_agree_on_the_sign": "yes"}, "the wurtzite phase's d33 with its plane clamped, in pm/V": {"r²SCAN+rVV10": 1.56, "r²SCAN": 1.57, "PBEsol": 1.84, "LDA": 1.76, "HSE06": 1.59, "methods_agree_on_the_sign": "yes"}, "the wurtzite phase's thickness coupling kt², in %": {"r²SCAN+rVV10": 1.1, "r²SCAN": 1.0, "PBEsol": 1.2, "LDA": 1.2, "HSE06": 1.0, "methods_agree_on_the_sign": "yes"}, "the wurtzite phase's C33, in GPa": {"r²SCAN+rVV10": -27, "r²SCAN": -26, "PBEsol": -29, "LDA": -33, "HSE06": -22, "methods_agree_on_the_sign": "yes"}}, "r²SCAN+rVV10_structure_of_the_wurtzite_phase": {"cell_A": [[11.593, 0.0, 0.0], [0.0, 13.387, 0.0], [0.0, 0.0, 12.609]], "fractional_positions": {"Zn": "0.9987 0.0051 0.9997; 0.1655 0.2478 0.0002; 0.9986 0.1635 0.2498; 0.9963 0.0037 0.5003; 0.1611 0.2507 0.5004; 0.9971 0.1674 0.7504; 0.1632 0.4146 0.7512; 0.9974 0.6694 0.2547; 0.1630 0.9206 0.2507; 0.9956 0.4976 0.5045; 0.9968 0.6668 0.7467; 0.1616 0.9185 0.7503; 0.3324 0.1665 0.2535; 0.5030 0.4130 0.2510; 0.5050 0.2497 0.4971; 0.3349 0.4983 0.0019; 0.5017 0.7479 0.9980; 0.5028 0.9190 0.2528; 0.5061 0.7510 0.5024; 0.5033 0.9153 0.7484; 0.8326 0.2478 0.9983; 0.6688 0.1645 0.2536; 0.6701 0.9993 0.5006; 0.8331 0.2487 0.5018; 0.6707 0.1649 0.7468; 0.8333 0.4154 0.7494; 0.6652 0.4998 0.9985; 0.8349 0.9193 0.2538; 0.6708 0.5004 0.5022; 0.8323 0.7506 0.5018; 0.6705 0.6684 0.7494; 0.8357 0.9188 0.7468", "Mg": "0.1649 0.4135 0.2484; 0.9987 0.4962 0.9960; 0.1634 0.7517 0.0006; 0.1630 0.7520 0.4982; 0.3329 0.9993 0.0019; 0.5013 0.2523 0.0032; 0.3346 0.0016 0.4967; 0.3318 0.1650 0.7464; 0.5031 0.4161 0.7474; 0.3352 0.6688 0.2478; 0.3341 0.4978 0.4981; 0.3328 0.6678 0.7512; 0.6684 0.9997 0.9990; 0.8324 0.4142 0.2500; 0.8340 0.7518 0.9978; 0.6673 0.6683 0.2501", "S": "0.9982 0.0006 0.1860; 0.1651 0.2418 0.1859; 0.9974 0.1674 0.4360; 0.1585 0.4151 0.4407; 0.9992 0.0034 0.6859; 0.1588 0.2513 0.6857; 0.9994 0.1692 0.9364; 0.1726 0.4121 0.9374; 0.9987 0.5066 0.1880; 0.1603 0.7545 0.1939; 0.9923 0.6618 0.4397; 0.1588 0.9228 0.4350; 0.9987 0.4996 0.6903; 0.1598 0.7536 0.6910; 0.9990 0.6642 0.9305; 0.1597 0.9216 0.9353; 0.3340 0.0001 0.1963; 0.5014 0.2464 0.1961; 0.3323 0.1755 0.4390; 0.5091 0.4148 0.4369; 0.3331 0.9918 0.6896; 0.5067 0.2454 0.6823; 0.3305 0.1691 0.9387; 0.5000 0.4214 0.9393; 0.3390 0.4955 0.1878; 0.5020 0.7582 0.1828; 0.3400 0.6709 0.4407; 0.5079 0.9147 0.4377; 0.3271 0.4964 0.6897; 0.5069 0.7511 0.6871; 0.3360 0.6640 0.9444; 0.5005 0.9110 0.9334; 0.6683 0.0003 0.1927; 0.8333 0.2431 0.1846; 0.6695 0.1645 0.4389; 0.8326 0.4140 0.4432; 0.6683 0.9994 0.6867; 0.8337 0.2501 0.6871; 0.6697 0.1686 0.9320; 0.8260 0.4119 0.9352; 0.6622 0.4979 0.1837; 0.8380 0.7557 0.1908; 0.6686 0.6657 0.4429; 0.8346 0.9164 0.4395; 0.6739 0.5041 0.6868; 0.8338 0.7527 0.6875; 0.6639 0.6639 0.9352; 0.8398 0.9210 0.9316"}}, "run_times": ["one phase's search with PET-MAD, and its r²SCAN+rVV10 relaxations in our DFT code, 2 runs (96 atoms): 142 to 144 s each on 8 vCPUs (AMD EPYC).", "r²SCAN+rVV10 relaxations and responses to fields and strains, for 1 phase, in our DFT code (96 atoms): 6,897 s on 16 vCPUs (Intel Xeon 6975P-C).", "the phases relaxed again in r²SCAN, in our DFT code, with steps from PET-MAD (96 atoms): 78 s on 8 vCPUs (Intel Xeon).", "r²SCAN relaxations and responses to fields and strains, for 1 phase, in our DFT code (96 atoms): 3,633 s on 16 vCPUs (AMD EPYC).", "the phases relaxed again in PBEsol, in our DFT code, with steps from PET-MAD (96 atoms): 69 s on 8 vCPUs (Intel Xeon).", "PBEsol relaxations and responses to fields and strains, for 1 phase, in our DFT code (96 atoms): 6,359 s on 16 vCPUs (Intel Xeon).", "the phases relaxed again in LDA, in our DFT code, with steps from PET-MAD (96 atoms): 132 s on 8 vCPUs (Intel Xeon).", "LDA relaxations and responses to fields and strains, for 1 phase, in our DFT code (96 atoms): 2,989 s on 16 vCPUs (AMD EPYC).", "HSE06 relaxations and responses to fields and strains, for 1 phase, in our DFT code (96 atoms): 339 s on one H100."]}